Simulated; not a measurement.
{"formula": "TiF4", "space_group": "Pnma", "property": "Bader charges", "method": {"name": "r²SCAN+rVV10, with Bader's analysis of the density", "program": "our DFT code", "known_error": "In our tests on over 100 crystals, our DFT code's and VASP's mean charges of an element differed by 0.01 e in the median, and by about 0.3 e at most, in perchlorates, where our DFT code's match a calculation with all the electrons."}, "notes": ["Sites are numbered by element in the order of the structure's list, and are given only where an element's atoms differ by 0.05 e or more.", "A Bader charge is not an oxidation state: in a salt it's usually smaller, and in an alloy it also counts how the atoms share the space.", "Our own script averages the atoms' charges, and gives any maximum of the density on a bond between two like atoms of a non-metal or metalloid to those atoms.", "The remaining notes are on the crystal's structure and ground state.", "A real form can lie above another if it is made at high pressure or temperature. DFT can also misrank two forms, as r²SCAN puts rutile above anatase, and hcp Co above bcc.", "The gap of a halide in r²SCAN+rVV10 is typically 25 to 35% too narrow, by our tests."], "caution": "The crystal's structure or ground state is in some doubt; see the notes after the results.", "values": {"mean_charges_e": {"Ti": 2.54, "F": -0.64}, "charges_of_unlike_sites_e": {"F1": -0.58, "F2": -0.71, "F3": -0.55, "F4": -0.56, "F5": -0.72, "F6": -0.71, "F7": -0.69, "F8": -0.58, "F9": -0.56, "F10": -0.69, "F11": -0.69, "F12": -0.58}, "mean_basin_volumes_Å3": {"Ti": 6.6, "F": 14.9}}, "structure": {"cell": {"a": 22.131, "b": 3.859, "c": 9.401}, "sites": [["Ti", "4c", 0.0732, 0.25, 0.1434], ["Ti", "4c", 0.0983, 0.25, 0.5522], ["Ti", "4c", 0.2366, 0.25, 0.297], ["F", "4c", 0.0242, 0.25, 0.6169], ["F", "4c", 0.0694, 0.25, 0.3549], ["F", "4c", 0.0895, 0.25, 0.9633], ["F", "4c", 0.1386, 0.25, 0.7114], ["F", "4c", 0.1606, 0.25, 0.1847], ["F", "4c", 0.1769, 0.25, 0.4511], ["F", "4c", 0.2715, 0.25, 0.7992], ["F", "4c", 0.2753, 0.25, 0.1348], ["F", "4c", 0.296, 0.25, 0.4189], ["F", "4c", 0.3997, 0.25, 0.0345], ["F", "4c", 0.4218, 0.25, 0.6605], ["F", "4c", 0.4943, 0.25, 0.365]], "relaxed_in": "r²SCAN+rVV10", "starting_structure": "a calculated one from the Materials Project"}, "ground_state": {"method": "r²SCAN+rVV10", "program": "our DFT code", "energy_above_hull_meV_per_atom": 9, "magnetic_order": "none"}, "notes_on_the_results": {"notes": ["The remaining notes are on the crystal's structure and ground state.", "The crystal lies 9 meV per atom above another structure of this formula, one from our own calculations in space group P-42_1m."]}, "run_times": {"this_property": ["Our DFT code, r²SCAN+rVV10 single point with Bader charges (60 atoms, 48 k-points): 59 s on 16 vCPUs (AMD EPYC)."]}}